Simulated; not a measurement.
{"material": "amorphous SiO₂/largely crystalline HfO₂ with an oxide layer of 75% Zr and 25% Ca", "family": "dipole layers between amorphous silica and largely crystalline hafnia", "design": {"dopant": "Zr", "codopant": "Ca", "share": 25}, "added_cations_1e14_per_cm2": {"Ca": 1.81, "Zr": 5.44}, "method": "Learned potentials made this structure. NEP89 quenched the two films, and PET-MAD relaxed them, and then, with every mass set to 25 u, melted the middle of the stack at 5000 K, held it at 3200 K for 4.5 ps, cooled it to 1400 K in 9 ps and then to 100 K, and relaxed it. r²SCAN at 500 eV (PAW, Γ point, dipole correction) then relaxed it for up to 12 steps, towards 0.12 eV/Å. Atoms tagged 0 stayed where the potentials put them, and those tagged 2 moved as one body. The undoped stacks' and crystalline oxides' values were calculated beforehand in the DFT code, with the same PAW files. A threshold shift is the vacuum step of a blank, which is the same stack with a layer of HfO₂, less this stack's.", "check_against_measurements": "This method missed its check: for six elements, differences between mean shifts were 0.32 V off, where 0.25 was allowed and predicting no change gives 0.44. That supports a large change's direction, and not its size. The other quantities are unchecked. No measured shift was compared for Ca. No measured shift was compared for Zr.", "limits": "There is no silicon channel, gate metal or fixed charge, and the layer was put at the interface by hand. The potentials have no explicit long-range electrostatics. PET-MAD's energies favour large dipoles more than r²SCAN's do, so it probably exaggerates differences between layers. The slab's free faces can set its gap. The melt's height is fixed by an assumed volume for each oxide, which the added thickness mostly repeats.", "note": "This is one small glass. Its step scatters from glass to glass by 0.6 to 1.2 V, depending on the layer, so only the mean of many is a prediction. A state's shares are as the DFT code divides it among the atoms, and another division would give other shares.", "zero_of_the_shifts": "The blank only adds HfO₂ to HfO₂, which should shift nothing, yet its vacuum step lies 0.26 ± 0.05 V from that of the stack with no layer, for an unknown cause. So the zero of these shifts is unsure by about that much, and those from the blank were mostly more negative than the measured ones.", "threshold_shift_of_all_cells_V": {"mean": -0.308, "standard_error": 0.065, "cells": 126, "mean_from_the_stack_with_no_layer": -0.053}, "r2SCAN": {"vacuum_step_hafnia_less_silica_eV": -0.327, "slab_gap_eV": 3.939, "highest_filled_state_shares": {"Si": 0.0, "O": 0.96, "Hf": 0.04, "Zr": 0.01, "Ca": 0.0}, "lowest_empty_state_shares": {"Si": 0.01, "O": 0.41, "Hf": 0.19, "Zr": 0.36, "Ca": 0.03}, "threshold_shift_V": -1.694, "largest_force_left_eV_per_angstrom": 0.087, "dopants": {"Ca": {"effective_coordination_number": 4.11, "oxygen_bond_angstrom": 2.304, "share_of_its_oxygens_on_Si": 0.62, "share_of_its_oxygens_on_Hf": 0.12}, "Zr": {"effective_coordination_number": 5.36, "oxygen_bond_angstrom": 2.086, "share_of_its_oxygens_on_Si": 0.27, "share_of_its_oxygens_on_Hf": 0.65}}, "Si_O_Si_bridges": 42, "oxygens_on_one_Si": 12, "O_O_bonds": 0}, "structure_from_the_learned_potentials": {"cell_angstrom": [10.5, 10.5, 29.0], "elements": "Si O O Si O O Si O O O O O O O O O O O Si Si O Si O O O O Si Si O O Si O O Si Si O Si O Si Si O O O O Si Si O O O O O O O Si Si O O O Si Si Si O O Si O O O Si O O O Si O Hf Hf O Hf O O O Hf O O Hf O O O O O O Hf Hf Hf O O O O Hf O Hf Hf O O Hf Hf O O Hf O Hf Hf O Hf O Hf O Hf O O O O O Hf O O Hf O O O Hf O O O O O O O O O O O Hf O Hf O Zr O O O Zr O Zr O O O O Ca O Zr Zr O Ca Zr O O O", "tags": "1101100101110010011011110110010001000101000001111001001000110110100010101112221221122122211212112222111212211222211211112211221211212112212211121111111111111111111111", "positions_angstrom": [[4.507, 9.753, 11.477], [3.566, 6.955, 9.517], [6.627, 9.704, 5.367], [9.918, 1.076, 11.044], [7.138, 6.123, 12.551], [6.718, 4.893, 7.561], [4.509, 2.993, 8.274], [5.862, 2.948, 9.168], [7.6, 8.615, 7.659], [1.443, 0.748, 15.43], [5.048, 5.64, 11.181], [7.301, 9.712, 9.978], [5.556, 5.339, 5.224], [1.045, 4.351, 5.885], [4.262, 9.882, 9.876], [8.348, 3.036, 8.225], [1.243, 9.675, 5.498], [7.394, 4.725, 10.197], [0.954, 6.422, 11.057], [0.204, 8.68, 6.275], [4.317, 8.132, 11.848], [7.507, 10.142, 11.531], [0.681, 3.883, 17.973], [1.107, 7.795, 10.157], [4.457, 6.346, 7.344], [8.422, 9.15, 12.426], [3.891, 6.798, 11.056], [7.862, 9.688, 6.444], [9.864, 2.401, 6.188], [0.609, 5.054, 10.232], [4.021, 10.445, 8.384], [7.293, 3.114, 5.776], [2.915, 6.08, 5.251], [0.873, 3.416, 9.86], [3.371, 5.82, 8.406], [4.822, 3.277, 6.695], [7.117, 3.914, 8.805], [10.362, 10.257, 10.135], [1.555, 5.878, 6.14], [6.688, 5.94, 11.018], [3.652, 4.265, 8.824], [3.831, 10.454, 5.264], [1.917, 5.953, 7.722], [3.85, 1.557, 8.473], [6.113, 4.17, 6.222], [3.355, 3.654, 14.659], [6.723, 7.205, 9.989], [8.72, 7.025, 14.418], [5.956, 10.25, 12.031], [1.891, 1.73, 6.116], [5.171, 9.845, 7.402], [2.141, 2.924, 10.656], [8.015, 0.734, 6.933], [0.844, 2.901, 6.621], [7.213, 6.503, 14.187], [9.223, 9.119, 5.766], [2.683, 10.059, 7.548], [0.941, 3.118, 8.234], [0.018, 8.778, 9.455], [7.654, 8.328, 9.25], [2.395, 0.167, 6.062], [0.072, 6.841, 12.322], [6.155, 7.676, 14.597], [8.362, 2.306, 6.754], [3.395, 0.015, 12.301], [4.749, 7.971, 5.345], [0.517, 7.113, 5.883], [4.431, 6.442, 5.73], [9.161, 7.903, 9.627], [0.293, 8.938, 7.882], [10.098, 2.509, 10.344], [5.069, 9.499, 5.803], [5.132, 0.389, 20.114], [1.045, 2.214, 19.696], [8.848, 7.255, 18.518], [3.704, 9.109, 21.956], [4.821, 7.361, 22.245], [6.186, 0.358, 23.718], [4.879, 9.116, 18.206], [3.702, 5.614, 21.957], [4.819, 0.36, 22.243], [2.237, 7.403, 19.82], [2.896, 2.493, 13.584], [7.485, 9.103, 23.346], [3.704, 2.112, 21.955], [10.069, 8.935, 17.96], [8.954, 5.607, 21.957], [6.23, 2.104, 21.759], [8.629, 0.354, 23.768], [10.2, 7.289, 20.01], [1.295, 5.246, 19.661], [2.236, 9.108, 23.35], [8.162, 4.464, 16.675], [3.38, 3.862, 23.769], [9.856, 3.811, 15.767], [10.284, 3.83, 20.202], [8.629, 3.852, 23.767], [4.819, 3.863, 22.243], [8.634, 7.356, 23.774], [7.481, 2.103, 23.344], [8.586, 10.281, 17.174], [4.957, 7.45, 20.114], [2.39, 0.214, 19.993], [2.233, 2.11, 23.345], [0.798, 5.399, 16.363], [0.937, 3.86, 23.719], [8.956, 9.103, 21.956], [0.992, 9.138, 19.645], [7.16, 2.825, 17.404], [10.073, 7.355, 22.248], [10.069, 3.855, 22.244], [0.984, 9.099, 21.766], [7.484, 5.604, 23.346], [9.543, 6.089, 17.019], [6.344, 9.103, 19.629], [3.385, 7.362, 23.776], [6.314, 2.007, 19.547], [9.767, 1.321, 17.307], [1.394, 9.157, 13.898], [10.378, 0.394, 20.112], [6.232, 9.102, 21.762], [6.192, 7.356, 23.719], [5.705, 1.76, 16.331], [2.413, 3.734, 20.029], [6.187, 3.858, 23.717], [2.233, 5.611, 23.349], [7.462, 7.455, 19.954], [0.98, 2.104, 21.761], [4.905, 5.908, 18.074], [0.727, 2.371, 16.538], [6.231, 5.606, 21.761], [2.165, 9.25, 17.827], [0.982, 5.604, 21.763], [4.884, 1.895, 18.142], [9.656, 9.455, 15.44], [3.38, 0.362, 23.768], [8.953, 2.103, 21.953], [5.611, 3.825, 20.057], [0.942, 7.355, 23.724], [0.938, 0.36, 23.719], [7.35, 8.502, 17.565], [6.122, 5.737, 19.606], [7.466, 0.294, 18.961], [10.07, 0.354, 22.244], [4.446, 0.164, 16.162], [9.849, 8.31, 13.541], [4.702, 3.088, 15.348], [8.328, 1.033, 11.436], [7.107, 5.205, 15.181], [3.571, 7.342, 18.281], [1.112, 7.167, 15.415], [1.045, 9.178, 16.028], [2.002, 6.019, 17.794], [2.52, 6.183, 11.696], [0.277, 0.957, 12.412], [2.061, 3.861, 15.635], [3.118, 7.169, 14.145], [7.743, 5.391, 18.468], [3.53, 0.328, 18.422], [1.909, 0.68, 13.428], [7.016, 0.199, 15.944], [3.65, 3.775, 11.814], [5.591, 8.923, 16.168], [2.046, 1.68, 17.927], [3.867, 7.898, 16.14], [3.638, 4.999, 13.844]]}, "structure_after_r2SCAN": {"cell_angstrom": [10.5, 10.5, 29.0], "elements": "Si O O Si O O Si O O O O O O O O O O O Si Si O Si O O O O Si Si O O Si O O Si Si O Si O Si Si O O O O Si Si O O O O O O O Si Si O O O Si Si Si O O Si O O O Si O O O Si O Hf Hf O Hf O O O Hf O O Hf O O O O O O Hf Hf Hf O O O O Hf O Hf Hf O O Hf Hf O O Hf O Hf Hf O Hf O Hf O Hf O O O O O Hf O O Hf O O O Hf O O O O O O O O O O O Hf O Hf O Zr O O O Zr O Zr O O O O Ca O Zr Zr O Ca Zr O O O", "tags": "1101100101110010011011110110010001000101000001111001001000110110100010101112221221122122211212112222111212211222211211112211221211212112212211121111111111111111111111", "positions_angstrom": [[4.486, 9.667, 11.468], [3.537, 6.95, 9.517], [6.627, 9.704, 5.367], [9.882, 0.981, 11.054], [7.048, 6.017, 12.531], [6.718, 4.893, 7.561], [4.509, 2.993, 8.274], [5.865, 2.944, 9.155], [7.6, 8.615, 7.659], [1.305, 0.523, 15.413], [4.998, 5.546, 11.133], [7.293, 9.66, 9.972], [5.556, 5.339, 5.224], [1.045, 4.351, 5.885], [4.25, 9.859, 9.868], [8.348, 3.036, 8.225], [1.243, 9.675, 5.498], [7.402, 4.708, 10.191], [0.907, 6.326, 11.055], [0.204, 8.68, 6.275], [4.332, 8.045, 11.814], [7.483, 10.051, 11.538], [0.459, 3.655, 17.91], [1.052, 7.706, 10.159], [4.457, 6.346, 7.344], [8.366, 9.01, 12.398], [3.857, 6.721, 11.047], [7.862, 9.688, 6.444], [9.864, 2.401, 6.188], [0.578, 4.961, 10.229], [4.021, 10.445, 8.384], [7.293, 3.114, 5.776], [2.915, 6.08, 5.251], [0.857, 3.336, 9.863], [3.371, 5.82, 8.406], [4.822, 3.277, 6.695], [7.117, 3.914, 8.805], [10.3, 10.162, 10.138], [1.555, 5.878, 6.14], [6.633, 5.892, 10.995], [3.652, 4.265, 8.824], [3.831, 10.454, 5.264], [1.917, 5.953, 7.722], [3.85, 1.557, 8.473], [6.113, 4.17, 6.222], [3.203, 3.463, 14.644], [6.667, 7.162, 9.967], [8.559, 6.876, 14.421], [5.927, 10.183, 12.022], [1.891, 1.73, 6.116], [5.171, 9.845, 7.402], [2.143, 2.846, 10.618], [8.015, 0.734, 6.933], [0.844, 2.901, 6.621], [7.068, 6.323, 14.177], [9.223, 9.119, 5.766], [2.683, 10.059, 7.548], [0.941, 3.118, 8.234], [-0.02, 8.698, 9.446], [7.622, 8.279, 9.24], [2.395, 0.167, 6.062], [0.001, 6.681, 12.313], [5.96, 7.443, 14.584], [8.362, 2.306, 6.754], [3.352, -0.12, 12.3], [4.749, 7.971, 5.345], [0.517, 7.113, 5.883], [4.431, 6.442, 5.73], [9.126, 7.81, 9.578], [0.293, 8.938, 7.882], [10.095, 2.399, 10.328], [5.069, 9.499, 5.803], [4.908, 0.129, 20.059], [0.803, 1.95, 19.65], [8.621, 6.996, 18.448], [3.456, 8.838, 21.9], [4.574, 7.09, 22.189], [5.939, 0.087, 23.661], [4.673, 8.876, 18.158], [3.455, 5.343, 21.9], [4.571, 0.088, 22.186], [2.021, 7.166, 19.771], [2.764, 2.321, 13.547], [7.237, 8.832, 23.289], [3.456, 1.841, 21.898], [9.867, 8.677, 17.9], [8.707, 5.336, 21.9], [5.983, 1.833, 21.702], [8.381, 0.082, 23.711], [9.969, 7.021, 19.942], [1.053, 4.98, 19.601], [1.989, 8.837, 23.293], [7.992, 4.205, 16.606], [3.132, 3.59, 23.712], [9.698, 3.572, 15.686], [10.046, 3.557, 20.134], [8.381, 3.581, 23.71], [4.571, 3.591, 22.186], [8.386, 7.084, 23.717], [7.234, 1.832, 23.287], [8.399, 10.044, 17.141], [4.729, 7.187, 20.049], [2.173, -0.042, 19.956], [1.986, 1.839, 23.288], [0.604, 5.179, 16.294], [0.69, 3.589, 23.662], [8.708, 8.832, 21.9], [0.771, 8.876, 19.598], [6.996, 2.56, 17.309], [9.825, 7.084, 22.192], [9.821, 3.584, 22.187], [0.737, 8.827, 21.709], [7.236, 5.333, 23.289], [9.345, 5.824, 16.959], [6.124, 8.84, 19.592], [3.138, 7.091, 23.719], [6.098, 1.738, 19.508], [9.598, 1.075, 17.247], [1.304, 8.953, 13.87], [10.142, 0.124, 20.045], [5.985, 8.83, 21.705], [5.944, 7.084, 23.663], [5.52, 1.516, 16.274], [2.171, 3.48, 19.984], [5.94, 3.587, 23.661], [1.986, 5.339, 23.292], [7.241, 7.191, 19.888], [0.733, 1.832, 21.704], [4.673, 5.649, 18.01], [0.554, 2.147, 16.492], [5.984, 5.334, 21.704], [1.963, 9.017, 17.802], [0.734, 5.333, 21.707], [4.701, 1.63, 18.077], [9.528, 9.276, 15.392], [3.132, 0.09, 23.711], [8.706, 1.832, 21.897], [5.406, 3.558, 19.979], [0.695, 7.084, 23.668], [0.69, 0.089, 23.662], [7.154, 8.258, 17.497], [5.893, 5.47, 19.536], [7.249, 0.034, 18.909], [9.822, 0.083, 22.187], [4.249, -0.069, 16.091], [9.746, 8.123, 13.559], [4.561, 2.89, 15.306], [8.299, 0.948, 11.474], [6.972, 4.979, 15.102], [3.356, 7.094, 18.237], [0.882, 6.967, 15.342], [0.906, 8.964, 16.012], [1.779, 5.79, 17.736], [2.481, 6.122, 11.681], [0.235, 0.841, 12.415], [1.908, 3.644, 15.614], [2.944, 6.975, 14.13], [7.502, 5.152, 18.37], [3.32, 0.096, 18.396], [1.841, 0.48, 13.438], [6.83, -0.06, 15.909], [3.626, 3.64, 11.838], [5.401, 8.701, 16.147], [1.848, 1.454, 17.897], [3.636, 7.699, 16.111], [3.482, 4.814, 13.832]]}, "run_times": ["melt and quench of 2 cells with the learned potential PET-MAD, 64 runs (166 atoms): 1,982 to 6,646 s each on 4 vCPUs (AMD EPYC, Intel Xeon).", "r²SCAN relaxation, 126 runs (166 atoms): 110 to 870 s each on 16 vCPUs (AMD EPYC, Intel Xeon).", "HSE06 single point, 4 runs (166 atoms): 451 to 991 s each on 16 vCPUs (AMD EPYC, Intel Xeon)."]}